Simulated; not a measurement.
{"material": "amorphous SiO₂/largely crystalline HfO₂ with an oxide layer of 75% Ta and 25% Ba", "family": "dipole layers between amorphous silica and largely crystalline hafnia", "design": {"dopant": "Ta", "codopant": "Ba", "share": 25}, "added_cations_1e14_per_cm2": {"Ba": 1.81, "Ta": 5.44}, "method": "Learned potentials made this structure. NEP89 quenched the two films, and PET-MAD relaxed them, and then, with every mass set to 25 u, melted the middle of the stack at 5000 K, held it at 3200 K for 4.5 ps, cooled it to 1400 K in 9 ps and then to 100 K, and relaxed it. r²SCAN at 500 eV (PAW, Γ point, dipole correction) then relaxed it for up to 12 steps, towards 0.12 eV/Å. Atoms tagged 0 stayed where the potentials put them, and those tagged 2 moved as one body. The undoped stacks' and crystalline oxides' values were calculated beforehand in the DFT code, with the same PAW files. A threshold shift is the vacuum step of a blank, which is the same stack with a layer of HfO₂, less this stack's.", "check_against_measurements": "This method missed its check: for six elements, differences between mean shifts were 0.32 V off, where 0.25 was allowed and predicting no change gives 0.44. That supports a large change's direction, and not its size. The other quantities are unchecked. No measured shift was compared for Ba.", "limits": "There is no silicon channel, gate metal or fixed charge, and the layer was put at the interface by hand. The potentials have no explicit long-range electrostatics. PET-MAD's energies favour large dipoles more than r²SCAN's do, so it probably exaggerates differences between layers. The slab's free faces can set its gap. The melt's height is fixed by an assumed volume for each oxide, which the added thickness mostly repeats.", "note": "This is one small glass. Its step scatters from glass to glass by 0.6 to 1.2 V, depending on the layer, so only the mean of many is a prediction. A state's shares are as the DFT code divides it among the atoms, and another division would give other shares.", "zero_of_the_shifts": "The blank only adds HfO₂ to HfO₂, which should shift nothing, yet its vacuum step lies 0.26 ± 0.05 V from that of the stack with no layer, for an unknown cause. So the zero of these shifts is unsure by about that much, and those from the blank were mostly more negative than the measured ones.", "threshold_shift_of_all_cells_V": {"mean": -0.51, "standard_error": 0.082, "cells": 127, "mean_from_the_stack_with_no_layer": -0.246}, "r2SCAN": {"vacuum_step_hafnia_less_silica_eV": -1.303, "slab_gap_eV": 4.058, "highest_filled_state_shares": {"Si": 0.0, "O": 0.96, "Hf": 0.04, "Ba": 0.0, "Ta": 0.0}, "lowest_empty_state_shares": {"Si": 0.0, "O": 0.35, "Hf": 0.16, "Ba": 0.0, "Ta": 0.48}, "threshold_shift_V": -0.718, "largest_force_left_eV_per_angstrom": 0.067, "dopants": {"Ba": {"effective_coordination_number": 5.85, "oxygen_bond_angstrom": 2.769, "share_of_its_oxygens_on_Si": 0.55, "share_of_its_oxygens_on_Hf": 0.36}, "Ta": {"effective_coordination_number": 5.52, "oxygen_bond_angstrom": 1.973, "share_of_its_oxygens_on_Si": 0.31, "share_of_its_oxygens_on_Hf": 0.62}}, "Si_O_Si_bridges": 42, "oxygens_on_one_Si": 12, "O_O_bonds": 0}, "structure_from_the_learned_potentials": {"cell_angstrom": [10.5, 10.5, 29.0], "elements": "Si O O Si O O Si O O O O O O O O O O O Si Si O Si O O O O Si Si O O Si O O Si Si O Si O Si Si O O O O Si Si O O O O O O O Si Si O O O Si Si Si O O Si O O O Si O O O Si O Hf Hf O Hf O O O Hf O O Hf O O O O O O Hf Hf Hf O O O O Hf O Hf Hf O O Hf Hf O O Hf O Hf Hf O Hf O Hf O Hf O O O O O Hf O O Hf O O O Hf O O O O O O O O O O O Hf O Hf O O O O O Ba Ta O O O Ta O O O Ta O Ta O O O O O Ta Ba Ta", "tags": "1101100101110010011011110110010001000101000001111001001000110110100010101112221221122122211212112222111212211222211211112211221211212112212211121111111111111111111111111", "positions_angstrom": [[5.249, 7.308, 12.718], [3.163, 6.616, 9.648], [6.627, 9.704, 5.16], [8.67, 0.755, 12.519], [7.125, 0.514, 12.058], [6.718, 4.893, 7.354], [4.509, 2.993, 8.067], [5.896, 2.908, 8.918], [7.6, 8.615, 7.452], [9.43, 3.776, 16.246], [2.178, 3.485, 12.455], [4.42, 1.743, 14.36], [5.556, 5.339, 5.017], [1.045, 4.351, 5.677], [4.196, 9.971, 9.694], [8.348, 3.036, 8.017], [1.243, 9.675, 5.291], [7.39, 4.8, 9.929], [1.7, 6.194, 10.307], [0.204, 8.68, 6.067], [6.757, 10.012, 9.661], [9.716, 9.022, 14.491], [0.616, 7.248, 9.774], [4.03, 7.073, 13.685], [4.457, 6.346, 7.136], [0.818, 8.753, 14.787], [0.713, 4.282, 12.207], [7.862, 9.688, 6.237], [9.864, 2.401, 5.98], [1.604, 4.706, 9.731], [4.021, 10.445, 8.177], [7.293, 3.114, 5.569], [2.915, 6.08, 5.044], [0.901, 3.274, 9.643], [3.371, 5.82, 8.199], [4.822, 3.277, 6.487], [7.117, 3.914, 8.598], [0.967, 9.789, 10.136], [1.555, 5.878, 5.933], [7.063, 6.192, 10.703], [3.652, 4.265, 8.616], [3.831, 10.454, 5.056], [1.917, 5.953, 7.514], [3.85, 1.557, 8.266], [6.113, 4.17, 6.015], [0.825, 0.635, 11.013], [6.938, 7.365, 9.618], [9.204, 7.511, 14.123], [1.729, 0.574, 12.381], [1.891, 1.73, 5.909], [5.171, 9.845, 7.195], [1.465, 1.837, 10.117], [8.015, 0.734, 6.725], [0.844, 2.901, 6.414], [8.014, 6.699, 13.414], [9.223, 9.119, 5.559], [2.683, 10.059, 7.341], [0.941, 3.118, 8.027], [0.135, 8.708, 9.271], [7.567, 8.754, 9.072], [2.395, 0.167, 5.854], [1.312, 5.847, 11.891], [8.23, 6.5, 11.807], [8.362, 2.306, 6.546], [7.988, 5.606, 18.194], [4.749, 7.971, 5.137], [0.517, 7.113, 5.676], [4.431, 6.442, 5.522], [9.079, 8.86, 9.635], [0.293, 8.938, 7.674], [10.386, 3.618, 10.946], [5.069, 9.499, 5.596], [10.166, 9.18, 18.361], [6.735, 1.945, 19.756], [8.277, 10.441, 17.518], [3.68, 9.051, 22.164], [4.797, 7.302, 22.453], [6.162, 0.299, 23.925], [10.213, 7.351, 20.217], [3.678, 5.556, 22.164], [4.795, 0.301, 22.45], [9.254, 9.931, 13.261], [1.867, 2.101, 14.704], [7.46, 9.045, 23.554], [3.68, 2.053, 22.162], [2.464, 3.818, 20.146], [8.93, 5.548, 22.164], [6.206, 2.045, 21.967], [8.604, 0.295, 23.975], [7.629, 7.216, 20.085], [3.757, 0.11, 18.777], [2.212, 9.049, 23.557], [1.252, 5.456, 19.902], [3.356, 3.803, 23.977], [2.655, 7.697, 16.553], [5.081, 3.841, 20.285], [8.604, 3.794, 23.974], [4.794, 3.804, 22.45], [8.609, 7.297, 23.981], [7.457, 2.044, 23.551], [2.068, 1.916, 16.658], [2.334, 9.083, 18.416], [2.957, 2.021, 18.678], [2.209, 2.051, 23.552], [3.611, 7.219, 18.627], [0.913, 3.802, 23.926], [8.931, 9.045, 22.164], [0.958, 9.218, 19.953], [9.209, 9.695, 15.867], [10.048, 7.297, 22.456], [10.044, 3.796, 22.451], [0.96, 9.04, 21.973], [7.46, 5.546, 23.554], [10.368, 0.422, 20.354], [6.434, 8.832, 19.765], [3.361, 7.304, 23.983], [1.238, 2.045, 19.921], [4.932, 8.876, 18.301], [5.134, 0.315, 20.241], [5.009, 7.249, 20.278], [6.208, 9.043, 21.969], [6.168, 7.297, 23.927], [9.254, 3.747, 18.366], [3.722, 3.378, 16.715], [6.163, 3.8, 23.925], [2.209, 5.552, 23.556], [2.345, 0.243, 20.231], [0.956, 2.045, 21.969], [8.314, 1.918, 18.208], [5.385, 2.029, 16.14], [6.207, 5.547, 21.968], [0.595, 2.625, 18.017], [0.957, 5.545, 21.971], [10.346, 3.687, 20.288], [5.151, 8.839, 12.066], [3.355, 0.303, 23.975], [8.929, 2.044, 22.161], [4.347, 1.232, 11.797], [0.918, 7.296, 23.932], [0.914, 0.301, 23.926], [7.519, 0.031, 19.532], [6.534, 5.482, 19.798], [2.255, 7.244, 20.067], [10.045, 0.296, 22.451], [5.667, 6.21, 11.576], [10.358, 4.33, 13.557], [10.39, 5.508, 18.482], [8.757, 2.029, 13.533], [6.926, 3.066, 15.36], [1.821, 6.097, 14.683], [3.896, 3.874, 18.681], [5.502, 2.419, 18.242], [9.753, 0.934, 11.308], [7.854, 5.257, 14.097], [8.582, 3.596, 14.637], [10.258, 7.313, 16.864], [3.802, 0.617, 16.751], [5.08, 5.522, 18.342], [1.014, 8.796, 16.761], [6.602, 0.394, 16.515], [2.939, 1.868, 13.134], [1.127, 0.193, 16.742], [7.671, 3.754, 19.876], [6.614, 7.513, 13.667], [2.648, 5.392, 18.293], [7.676, 8.48, 17.958], [5.493, 10.395, 11.111], [5.025, 8.928, 15.574], [9.148, 7.152, 18.52]]}, "structure_after_r2SCAN": {"cell_angstrom": [10.5, 10.5, 29.0], "elements": "Si O O Si O O Si O O O O O O O O O O O Si Si O Si O O O O Si Si O O Si O O Si Si O Si O Si Si O O O O Si Si O O O O O O O Si Si O O O Si Si Si O O Si O O O Si O O O Si O Hf Hf O Hf O O O Hf O O Hf O O O O O O Hf Hf Hf O O O O Hf O Hf Hf O O Hf Hf O O Hf O Hf Hf O Hf O Hf O Hf O O O O O Hf O O Hf O O O Hf O O O O O O O O O O O Hf O Hf O O O O O Ba Ta O O O Ta O O O Ta O Ta O O O O O Ta Ba Ta", "tags": "1101100101110010011011110110010001000101000001111001001000110110100010101112221221122122211212112222111212211222211211112211221211212112212211121111111111111111111111111", "positions_angstrom": [[5.232, 7.19, 12.627], [3.149, 6.606, 9.651], [6.627, 9.704, 5.16], [8.759, 0.567, 12.466], [7.2, 0.341, 12.054], [6.718, 4.893, 7.354], [4.509, 2.993, 8.067], [5.893, 2.918, 8.921], [7.6, 8.615, 7.452], [9.491, 3.598, 16.124], [2.232, 3.457, 12.366], [4.463, 1.569, 14.241], [5.556, 5.339, 5.017], [1.045, 4.351, 5.677], [4.213, 9.925, 9.677], [8.348, 3.036, 8.017], [1.243, 9.675, 5.291], [7.446, 4.788, 9.904], [1.69, 6.164, 10.304], [0.204, 8.68, 6.067], [6.771, 10.023, 9.615], [9.798, 8.8, 14.361], [0.583, 7.186, 9.746], [4.008, 6.884, 13.561], [4.457, 6.346, 7.136], [0.893, 8.479, 14.62], [0.742, 4.226, 12.15], [7.862, 9.688, 6.237], [9.864, 2.401, 5.98], [1.62, 4.671, 9.736], [4.021, 10.445, 8.177], [7.293, 3.114, 5.569], [2.915, 6.08, 5.044], [0.929, 3.235, 9.631], [3.371, 5.82, 8.199], [4.822, 3.277, 6.487], [7.117, 3.914, 8.598], [1.034, 9.713, 10.107], [1.555, 5.878, 5.933], [7.086, 6.176, 10.646], [3.652, 4.265, 8.616], [3.831, 10.454, 5.056], [1.917, 5.953, 7.514], [3.85, 1.557, 8.266], [6.113, 4.17, 6.015], [0.885, 0.568, 10.96], [6.951, 7.365, 9.586], [9.163, 7.327, 14.104], [1.809, 0.501, 12.316], [1.891, 1.73, 5.909], [5.171, 9.845, 7.195], [1.504, 1.789, 10.076], [8.015, 0.734, 6.725], [0.844, 2.901, 6.414], [8.0, 6.54, 13.35], [9.223, 9.119, 5.559], [2.683, 10.059, 7.341], [0.941, 3.118, 8.027], [0.144, 8.665, 9.263], [7.589, 8.755, 9.062], [2.395, 0.167, 5.854], [1.297, 5.807, 11.881], [8.248, 6.474, 11.742], [8.362, 2.306, 6.546], [8.091, 5.383, 18.026], [4.749, 7.971, 5.137], [0.517, 7.113, 5.676], [4.431, 6.442, 5.522], [9.094, 8.86, 9.636], [0.293, 8.938, 7.674], [10.396, 3.554, 10.907], [5.069, 9.499, 5.596], [10.315, 8.969, 18.176], [6.85, 1.717, 19.596], [8.385, 10.227, 17.362], [3.823, 8.807, 21.985], [4.941, 7.059, 22.274], [6.306, 0.056, 23.746], [10.347, 7.118, 20.026], [3.822, 5.312, 21.985], [4.938, 0.058, 22.271], [9.378, 9.704, 13.106], [1.929, 2.096, 14.586], [7.604, 8.801, 23.374], [3.823, 1.81, 21.983], [2.598, 3.591, 19.978], [9.074, 5.305, 21.985], [6.35, 1.802, 21.787], [8.748, 0.052, 23.796], [7.764, 6.985, 19.926], [3.89, -0.116, 18.613], [2.356, 8.806, 23.378], [1.375, 5.221, 19.718], [3.499, 3.56, 23.797], [2.78, 7.456, 16.402], [5.22, 3.588, 20.114], [8.748, 3.55, 23.795], [4.938, 3.56, 22.271], [8.753, 7.054, 23.802], [7.601, 1.801, 23.372], [2.167, 1.695, 16.505], [2.468, 8.866, 18.238], [3.054, 1.785, 18.512], [2.353, 1.808, 23.373], [3.737, 6.98, 18.45], [1.057, 3.558, 23.747], [9.075, 8.801, 21.985], [1.099, 8.982, 19.768], [9.324, 9.531, 15.715], [10.192, 7.053, 22.277], [10.188, 3.553, 22.272], [1.104, 8.796, 21.794], [7.603, 5.302, 23.374], [10.498, 0.186, 20.172], [6.571, 8.598, 19.59], [3.505, 7.06, 23.804], [1.352, 1.796, 19.75], [5.056, 8.649, 18.138], [5.266, 0.089, 20.071], [5.15, 7.003, 20.096], [6.352, 8.8, 21.79], [6.311, 7.054, 23.748], [9.352, 3.518, 18.22], [3.831, 3.168, 16.563], [6.307, 3.556, 23.746], [2.353, 5.308, 23.377], [2.48, 0.006, 20.068], [1.1, 1.802, 21.789], [8.415, 1.694, 18.056], [5.49, 1.823, 15.999], [6.351, 5.303, 21.789], [0.695, 2.375, 17.846], [1.101, 5.302, 21.792], [10.484, 3.454, 20.114], [5.149, 8.759, 12.057], [3.499, 0.059, 23.796], [9.073, 1.801, 21.982], [4.434, 1.224, 11.689], [1.062, 7.053, 23.752], [1.057, 0.058, 23.747], [7.646, -0.201, 19.382], [6.657, 5.257, 19.627], [2.385, 7.014, 19.882], [10.189, 0.052, 22.272], [5.666, 6.135, 11.461], [10.394, 4.212, 13.501], [10.506, 5.269, 18.305], [8.877, 1.804, 13.518], [6.99, 2.882, 15.228], [2.009, 5.698, 14.7], [4.01, 3.636, 18.524], [5.603, 2.187, 18.088], [9.812, 0.852, 11.25], [7.852, 5.052, 13.927], [8.65, 3.428, 14.518], [10.364, 7.091, 16.698], [3.917, 0.404, 16.6], [5.196, 5.274, 18.179], [1.14, 8.56, 16.581], [6.708, 0.181, 16.37], [2.999, 1.819, 13.025], [1.281, -0.05, 16.489], [7.793, 3.529, 19.72], [6.585, 7.328, 13.604], [2.756, 5.16, 18.109], [7.807, 8.257, 17.8], [5.533, 10.317, 11.089], [5.071, 8.762, 15.422], [9.266, 6.917, 18.345]]}, "run_times": ["melt and quench of 2 cells with the learned potential PET-MAD, 64 runs (169 atoms): 2,035 to 5,130 s each on 4 vCPUs (AMD EPYC, Intel Xeon).", "r²SCAN relaxation, 128 runs (169 atoms): 124 to 1,449 s each on 16 vCPUs (AMD EPYC, Intel Xeon).", "HSE06 single point, 4 runs (169 atoms): 440 to 736 s each on 16 vCPUs (AMD EPYC, Intel Xeon)."]}